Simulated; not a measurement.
{"formula": "Cu2Zn3(AsO4)4", "space_group": "P1", "property": "band gap", "method": {"name": "HSE06, without phonons or spin–orbit coupling, but for the values that name the coupling", "program": "dft", "known_error": "In our one test on a compound with trivalent Cu, Ag or Au, the mixed-valent AgO, HSE06's gap was a few tenths of an eV narrower than the measured one, though it often overstates other metals' gaps between d levels."}, "notes": ["If this gap lies between the filled and the empty d levels of Cu, HSE06 may overstate it, since in pyrite it sets such levels over 1 eV farther apart than GW does (Zhang and Jiang, 2021, Front. Chem. 9, 747972).", "HSE06's band edges were sought on its k-mesh, at points where the ground state's bands lie at or near their edges, and where its own levels pointed to a narrower gap. So a place that symmetry doesn't fix is usually taken from those bands, and is only rough.", "Coordinates of k are in the reciprocal axes of the conventional cell."], "values": {"band_gap_eV": 2.09, "gap_type": "indirect", "valence_top_at": "near k = (0.2, 0.5, −0.33)", "conduction_bottom_at": "zone-boundary point k = (0.5, 0, 0)", "least_direct_gap_eV": 2.13, "least_direct_gap_at": "zone-boundary point k = (0.5, 0, 0)", "band_gap_with_spin_orbit_eV": 2.09}, "structure": {"cell": {"a": 5.305, "b": 6.887, "c": 9.246, "alpha": 81.32, "beta": 79.68, "gamma": 69.6}, "sites": [["Cu", "1a", 0, 0, 0], ["Cu", "1a", 0.4807, 0.0022, 0.4871], ["Zn", "1a", 0.1139, 0.6868, 0.6529], ["Zn", "1a", 0.3837, 0.312, 0.8619], ["Zn", "1a", 0.8445, 0.3523, 0.3469], ["As", "1a", 0.0269, 0.7853, 0.3188], ["As", "1a", 0.4658, 0.2244, 0.177], ["As", "1a", 0.5567, 0.7787, 0.8082], ["As", "1a", 0.9759, 0.2283, 0.676], ["O", "1a", 0.1742, 0.9923, 0.6145], ["O", "1a", 0.1858, 0.8635, 0.1523], ["O", "1a", 0.1822, 0.362, 0.6911], ["O", "1a", 0.251, 0.692, 0.4397], ["O", "1a", 0.228, 0.3299, 0.0648], ["O", "1a", 0.2771, 0.1634, 0.3411], ["O", "1a", 0.3294, 0.9954, 0.885], ["O", "1a", 0.3991, 0.6096, 0.7958], ["O", "1a", 0.6256, 0.3865, 0.1941], ["O", "1a", 0.6848, 0.8581, 0.6299], ["O", "1a", 0.6809, -0.0019, 0.1037], ["O", "1a", 0.7478, 0.3511, 0.564], ["O", "1a", 0.7911, 0.0224, 0.3759], ["O", "1a", 0.8045, 0.1705, 0.8451], ["O", "1a", 0.855, 0.6322, 0.3067], ["O", "1a", 0.859, 0.6894, 0.8646]], "relaxed_in": "r²SCAN", "starting_structure": "a calculated one from the Alexandria database"}, "ground_state": {"method": "r²SCAN", "program": "dft", "energy_above_hull_meV_per_atom": 90, "band_gap_eV": 0.89, "magnetic_order": "none"}, "notes_on_the_results": {"notes": ["Spin–orbit coupling doesn't change the gap in r²SCAN on this structure, and so is taken not to change HSE06's.", "In hindsight, the test on AgO probably shows no error of HSE06's."]}, "run_times": {"this_property": ["HSE06 single point with band energies (25 atoms, 60 k-points, bands at 8 k-points): 4.2 min on 32 vCPUs (Intel Xeon).", "r²SCAN+SOC single point with band energies (25 atoms, 60 k-points, with a search for the band edges over many further k-points): 2.1 min on 16 vCPUs (AMD EPYC).", "Together these used 2.8 vCPU-hours.", "Of these, the runs added for a study of the band edges with spin–orbit coupling (methods run: r²SCAN+SOC) used 34 vCPU-minutes.", "A calculation may also rest on runs that weren't added for it."]}}